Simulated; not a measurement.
{"material": "amorphous SiO₂/largely crystalline HfO₂ with an oxide layer of 50% Eu and 50% Lu, at 10.9×10¹⁴ cations/cm²", "family": "thinner and thicker dipole layers between amorphous silica and largely crystalline hafnia", "design": {"dopant": "Eu", "codopant": "Lu", "share": 50, "cations": 12}, "added_cations_1e14_per_cm2": {"Eu": 5.44, "Lu": 5.44}, "method": "Learned potentials made this structure. NEP89 quenched the two films, and PET-MAD relaxed them, and then, with every mass set to 25 u, melted the middle of the stack at 5000 K, held it at 3200 K for 4.5 ps, cooled it to 1400 K in 9 ps and then to 100 K, and relaxed it. r²SCAN in VASP at 420 eV (PAW, Γ point, dipole correction) then relaxed it for up to 12 steps, towards 0.12 eV/Å. Atoms tagged 0 stayed where the potentials put them, and those tagged 2 moved as one body. A threshold shift is the vacuum step of a blank, which is the same stack with a layer of HfO₂, less this stack's. The learned potential is poor for open 4f shells, so it melted Y in place of Eu, and only the DFT relaxation tells the two apart. There Eu is trivalent, with its 4f electrons held in the core, so their levels are left out of the gap. Our DFT code has no PAW file of Eu, Gd or Yb with 4f in the core, so VASP calculated these cells. The undoped ones are our DFT code's. The blank's layer has as many cations as this one. What HSE06 adds to the blank is taken from a blank with eight. No cell was tested for whether bonds still join the silica to the hafnia.", "check_against_measurements": "At this dose the method failed its check. With La, Al and Y, mean shifts from the blank were 0.37 V off, where predicting no shift gives 0.29, though the three came out in the measured order. From the stack with no layer, which wasn't the check's zero, they were 0.20 V off. The measured values were interpolated or scaled from other doses, and the other elements and quantities are unchecked at this one. No measured shift was compared for Eu. No measured shift was compared for Lu.", "limits": "There is no silicon channel, gate metal or fixed charge, and the layer was put at the interface by hand. The potentials have no explicit long-range electrostatics. PET-MAD's energies favour large dipoles more than r²SCAN's do, so it probably exaggerates differences between layers. The slab's free faces can set its gap. The melt's height is fixed by an assumed volume for each oxide, which the added thickness mostly repeats.", "note": "This is one small glass. Its step scatters from glass to glass by 0.6 to 1.2 V, depending on the layer, so only the mean of many is a prediction. A state's shares are of its weight inside VASP's PAW spheres, and another division would give other shares.", "zero_of_the_shifts": "The blank only adds HfO₂ to HfO₂, which should shift nothing, yet its vacuum step lies 0.41 ± 0.05 V from that of the stack with no layer, for an unknown cause. So the zero of these shifts is unsure by about that much, and those from the blank were mostly more negative than the measured ones.", "threshold_shift_of_all_cells_V": {"mean": -0.545, "standard_error": 0.083, "cells": 128, "mean_from_the_stack_with_no_layer": -0.135}, "r2SCAN": {"vacuum_step_hafnia_less_silica_eV": -1.824, "slab_gap_eV": 3.948, "highest_filled_state_shares": {"Si": 0.0, "O": 0.91, "Hf": 0.02, "Lu": 0.06, "Eu": 0.01}, "lowest_empty_state_shares": {"Si": 0.0, "O": 0.17, "Hf": 0.83, "Lu": 0.0, "Eu": 0.0}, "threshold_shift_V": 0.104, "largest_force_left_eV_per_angstrom": 0.433, "dopants": {"Eu": {"effective_coordination_number": 6.31, "oxygen_bond_angstrom": 2.34, "share_of_its_oxygens_on_Si": 0.39, "share_of_its_oxygens_on_Hf": 0.67}, "Lu": {"effective_coordination_number": 5.36, "oxygen_bond_angstrom": 2.18, "share_of_its_oxygens_on_Si": 0.68, "share_of_its_oxygens_on_Hf": 0.42}}, "Si_O_Si_bridges": 37, "oxygens_on_one_Si": 22, "O_O_bonds": 0}, "structure_from_the_learned_potentials": {"cell_angstrom": [10.5, 10.5, 31.0], "elements": "Si O O Si Si O O O O Si O O O Si O Si O Si O O O O Si O Si Si Si Si O O Si O O O Si Si Si Si O O O O Si O O O Si O O O O O O O O Si O O O O O O O O O Si O Si O Si O Si O O O Hf O O Hf O Hf Hf Hf O O Hf Hf O Hf O O O Hf O Hf O O O O O Hf Hf O O Hf O Hf O O O O O O Hf Hf O O Hf O O O O O Hf O Hf O O O Hf O Hf O O O Hf Hf O O Hf O O O O O O O Lu O Lu Lu O O O Lu O Eu Eu Eu O O Eu O Eu Lu Eu O O O O Lu O O O", "tags": "011110101110101011011100011100110011010010000101001111111101111000100001212211212121211222211211112122212211112111122122121122222212211212112121111111111111111111111111111111", "positions_angstrom": [[6.169, 8.598, 8.723], [0.525, 2.883, 12.243], [9.767, 3.178, 9.917], [9.867, 10.008, 11.337], [7.826, 3.04, 13.326], [3.147, 6.063, 6.964], [2.996, 5.424, 11.212], [7.966, 6.501, 6.22], [5.446, 8.092, 10.085], [6.307, 7.529, 11.353], [8.62, 7.099, 16.707], [3.481, 0.656, 8.383], [5.462, 6.287, 12.044], [1.668, 5.991, 7.654], [5.175, 0.277, 14.265], [1.436, 3.488, 6.355], [0.956, 10.086, 11.901], [8.822, 6.001, 15.411], [7.749, 8.847, 8.914], [4.124, 7.062, 18.812], [5.01, 1.239, 10.39], [1.834, 7.652, 11.494], [9.06, 3.06, 6.7], [9.16, 4.525, 7.345], [2.323, 1.757, 8.571], [10.09, 3.865, 11.37], [4.338, 5.053, 12.0], [1.694, 6.235, 10.722], [2.502, 4.258, 5.342], [5.231, 5.897, 5.564], [8.642, 7.733, 9.701], [6.645, 3.938, 14.006], [0.892, 1.212, 9.093], [1.892, 6.64, 9.134], [4.205, 9.521, 14.469], [8.759, 8.746, 16.645], [6.396, 6.218, 6.708], [1.752, 8.791, 12.626], [6.425, 4.864, 7.645], [9.197, 1.808, 7.734], [6.6, 8.648, 12.433], [5.918, 7.503, 7.563], [6.14, 3.351, 7.068], [2.119, 2.193, 7.019], [5.834, 2.175, 8.137], [2.918, 2.726, 9.76], [3.899, 4.96, 5.991], [3.149, 9.418, 13.225], [10.445, 3.09, 5.76], [4.702, 3.563, 6.319], [8.117, 4.695, 16.07], [3.458, 2.028, 12.42], [0.356, 5.32, 11.054], [8.644, 3.907, 12.176], [3.598, 9.677, 16.022], [4.007, 2.404, 10.965], [4.928, 3.759, 11.208], [9.306, 0.584, 10.247], [7.493, 2.953, 6.185], [5.526, 9.44, 22.089], [7.669, 6.896, 10.698], [9.697, 8.541, 10.65], [7.978, 6.582, 14.204], [9.209, 6.753, 8.552], [0.376, 6.528, 6.733], [5.028, 0.92, 8.802], [9.197, 10.425, 12.761], [9.854, 1.72, 9.216], [5.696, 10.062, 8.302], [9.309, 6.097, 7.103], [1.32, 4.409, 7.714], [2.225, 2.554, 16.69], [7.291, 10.061, 23.841], [7.245, 9.765, 20.132], [2.037, 2.325, 25.606], [5.541, 3.697, 24.131], [2.062, 4.07, 22.063], [2.175, 1.377, 21.297], [3.793, 6.28, 25.234], [2.28, 6.503, 21.367], [2.041, 3.695, 24.133], [4.519, 7.79, 16.775], [9.04, 8.947, 24.134], [5.552, 3.997, 22.022], [5.544, 5.135, 25.657], [7.254, 0.458, 21.752], [3.793, 5.227, 21.712], [7.289, 7.535, 23.649], [0.293, 6.282, 25.234], [0.288, 7.534, 23.649], [9.041, 7.576, 25.607], [7.423, 6.987, 19.808], [0.347, 5.685, 21.616], [5.542, 10.385, 25.656], [5.718, 3.011, 19.97], [5.411, 6.501, 21.529], [0.109, 1.715, 19.765], [9.052, 1.406, 21.759], [2.038, 7.575, 25.609], [0.153, 9.661, 20.041], [2.04, 8.946, 24.135], [7.292, 6.282, 25.233], [3.786, 7.534, 23.65], [5.29, 1.332, 18.52], [0.291, 1.032, 25.231], [0.291, 10.06, 23.843], [0.324, 0.423, 21.591], [9.021, 4.156, 22.054], [5.406, 1.414, 21.377], [2.909, 6.698, 16.44], [0.287, 2.283, 23.647], [0.842, 2.062, 15.921], [8.636, 9.175, 18.237], [9.11, 3.081, 20.27], [9.026, 8.209, 20.339], [9.041, 10.385, 25.657], [3.784, 2.283, 23.648], [3.783, 10.479, 18.037], [0.292, 4.811, 23.844], [2.042, 10.384, 25.658], [2.032, 9.433, 22.033], [5.538, 2.327, 25.602], [2.338, 1.428, 17.938], [7.267, 5.63, 21.736], [2.044, 5.134, 25.658], [3.791, 1.033, 25.232], [9.038, 2.327, 25.603], [3.791, 4.81, 23.844], [5.538, 7.576, 25.605], [9.041, 3.697, 24.131], [5.558, 9.281, 17.911], [7.292, 1.033, 25.23], [3.79, 10.059, 23.844], [8.995, 9.376, 22.027], [7.291, 4.344, 20.202], [5.54, 8.947, 24.133], [3.786, 0.269, 21.816], [7.286, 2.286, 23.646], [7.451, 1.769, 19.852], [7.148, 0.323, 18.349], [9.042, 5.135, 25.657], [8.999, 6.664, 21.791], [7.292, 4.812, 23.841], [3.836, 9.826, 20.01], [0.983, 8.251, 13.898], [10.33, 9.09, 16.358], [5.733, 3.993, 18.199], [9.361, 3.001, 16.473], [3.529, 2.644, 15.769], [1.07, 7.409, 15.73], [7.225, 10.177, 13.682], [9.008, 2.455, 14.358], [8.992, 3.809, 18.377], [8.692, 1.186, 17.389], [4.836, 2.514, 13.943], [6.923, 1.731, 12.98], [0.329, 1.397, 13.618], [7.435, 5.354, 18.097], [3.89, 5.024, 17.788], [0.276, 4.355, 20.189], [7.708, 9.518, 15.727], [0.27, 0.115, 18.027], [10.402, 5.737, 15.342], [2.022, 8.252, 20.042], [5.971, 5.997, 14.341], [5.552, 8.214, 20.135], [0.149, 7.076, 20.007], [2.108, 9.285, 18.109], [3.822, 4.086, 19.981], [4.201, 4.756, 13.578], [1.863, 3.037, 19.925], [5.658, 6.18, 16.558], [4.953, 8.069, 14.722], [2.01, 3.851, 17.662]]}, "structure_after_r2SCAN": {"cell_angstrom": [10.5, 10.5, 31.0], "elements": "Si O O Si Si O O O O Si O O O Si O Si O Si O O O O Si O Si Si Si Si O O Si O O O Si Si Si Si O O O O Si O O O Si O O O O O O O O Si O O O O O O O O O Si O Si O Si O Si O O O Hf O O Hf O Hf Hf Hf O O Hf Hf O Hf O O O Hf O Hf O O O O O Hf Hf O O Hf O Hf O O O O O O Hf Hf O O Hf O O O O O Hf O Hf O O O Hf O Hf O O O Hf Hf O O Hf O O O O O O O Lu O Lu Lu O O O Lu O Eu Eu Eu O O Eu O Eu Lu Eu O O O O Lu O O O", "tags": "011110101110101011011100011100110011010010000101001111111101111000100001212211212121211222211211112122212211112111122122121122222212211212112121111111111111111111111111111111", "positions_angstrom": [[6.169, 8.598, 8.723], [0.59, 2.81, 12.181], [9.757, 3.172, 9.915], [9.964, 9.986, 11.157], [7.915, 2.994, 13.256], [3.147, 6.063, 6.964], [3.044, 5.507, 11.224], [7.966, 6.501, 6.22], [5.427, 8.079, 10.061], [6.341, 7.578, 11.306], [8.581, 7.258, 16.365], [3.481, 0.656, 8.383], [5.538, 6.304, 11.994], [1.668, 5.991, 7.654], [5.266, 0.304, 14.103], [1.436, 3.488, 6.355], [1.107, 10.176, 11.49], [9.175, 6.3, 15.077], [7.749, 8.847, 8.914], [4.133, 7.032, 18.45], [4.995, 1.235, 10.389], [1.717, 7.62, 11.598], [9.06, 3.06, 6.7], [9.16, 4.525, 7.345], [2.323, 1.757, 8.571], [10.162, 3.831, 11.359], [4.396, 5.081, 11.947], [1.697, 6.243, 10.729], [2.502, 4.258, 5.342], [5.231, 5.897, 5.564], [8.658, 7.735, 9.674], [6.799, 3.851, 14.103], [0.892, 1.212, 9.093], [1.892, 6.64, 9.134], [4.393, 9.459, 14.116], [8.735, 8.878, 16.37], [6.396, 6.218, 6.708], [1.935, 9.013, 12.365], [6.425, 4.864, 7.645], [9.197, 1.808, 7.734], [6.662, 8.768, 12.3], [5.918, 7.503, 7.563], [6.14, 3.351, 7.068], [2.119, 2.193, 7.019], [5.834, 2.175, 8.137], [2.916, 2.744, 9.747], [3.899, 4.96, 5.991], [3.506, 9.298, 12.746], [10.445, 3.09, 5.76], [4.702, 3.563, 6.319], [8.766, 4.87, 15.743], [3.489, 2.054, 12.416], [0.407, 5.285, 11.045], [8.735, 3.937, 12.197], [3.593, 9.542, 15.608], [4.009, 2.418, 10.94], [4.94, 3.776, 11.138], [9.259, 0.55, 10.157], [7.493, 2.953, 6.185], [5.492, 9.466, 21.752], [7.695, 6.913, 10.684], [9.794, 8.509, 10.527], [8.177, 6.627, 13.87], [9.209, 6.753, 8.552], [0.376, 6.528, 6.733], [5.028, 0.92, 8.802], [9.334, 10.316, 12.618], [9.854, 1.72, 9.216], [5.696, 10.062, 8.302], [9.309, 6.097, 7.103], [1.32, 4.409, 7.714], [2.24, 2.513, 16.544], [7.274, 10.055, 23.477], [7.231, 9.765, 19.801], [2.02, 2.319, 25.242], [5.524, 3.69, 23.767], [2.068, 4.029, 21.717], [2.141, 1.358, 21.014], [3.776, 6.274, 24.87], [2.263, 6.441, 21.049], [2.024, 3.689, 23.769], [4.684, 7.73, 16.426], [9.023, 8.941, 23.77], [5.532, 3.957, 21.677], [5.526, 5.129, 25.293], [7.196, 0.469, 21.388], [3.801, 5.158, 21.346], [7.272, 7.529, 23.286], [0.276, 6.276, 24.87], [0.271, 7.528, 23.285], [9.024, 7.57, 25.243], [7.45, 6.978, 19.5], [0.322, 5.681, 21.285], [5.526, 10.379, 25.292], [5.728, 3.006, 19.574], [5.404, 6.437, 21.223], [0.109, 1.729, 19.527], [9.016, 1.364, 21.434], [2.021, 7.569, 25.245], [0.186, 9.638, 19.755], [2.023, 8.94, 23.771], [7.276, 6.275, 24.869], [3.768, 7.528, 23.286], [5.305, 1.283, 18.103], [0.274, 1.026, 24.867], [0.274, 10.053, 23.479], [0.302, 0.406, 21.29], [8.967, 4.134, 21.734], [5.348, 1.395, 20.97], [3.039, 6.748, 16.09], [0.27, 2.277, 23.283], [0.892, 1.943, 15.795], [8.69, 9.202, 17.992], [9.075, 3.052, 19.966], [9.034, 8.217, 20.012], [9.024, 10.379, 25.293], [3.767, 2.277, 23.284], [3.83, 10.434, 17.669], [0.276, 4.805, 23.48], [2.025, 10.378, 25.294], [2.044, 9.407, 21.698], [5.521, 2.32, 25.238], [2.423, 1.41, 17.791], [7.278, 5.604, 21.396], [2.027, 5.127, 25.295], [3.774, 1.026, 24.868], [9.021, 2.32, 25.239], [3.774, 4.804, 23.48], [5.522, 7.57, 25.241], [9.024, 3.691, 23.767], [5.558, 9.245, 17.589], [7.275, 1.027, 24.866], [3.773, 10.053, 23.48], [8.994, 9.347, 21.697], [7.276, 4.337, 19.866], [5.523, 8.941, 23.769], [3.752, 0.266, 21.46], [7.269, 2.28, 23.283], [7.422, 1.752, 19.531], [7.15, 0.297, 17.996], [9.025, 5.129, 25.293], [8.997, 6.645, 21.465], [7.275, 4.806, 23.477], [3.767, 9.863, 19.613], [1.227, 9.225, 13.799], [10.227, 9.351, 15.968], [5.799, 3.949, 17.813], [9.465, 2.966, 16.218], [3.577, 2.707, 15.682], [1.476, 8.128, 15.57], [7.337, 10.294, 13.49], [9.032, 2.241, 14.231], [8.975, 3.722, 18.082], [8.698, 1.21, 17.14], [4.924, 2.534, 13.855], [6.942, 1.784, 12.771], [0.49, 1.176, 13.522], [7.554, 5.386, 17.718], [3.881, 4.956, 17.338], [0.232, 4.332, 19.906], [7.579, 9.703, 15.621], [0.241, 0.199, 17.766], [10.737, 6.569, 15.028], [2.039, 8.177, 19.654], [6.239, 5.942, 14.121], [5.541, 8.18, 19.82], [0.112, 7.035, 19.661], [2.057, 9.213, 17.592], [3.827, 4.02, 19.622], [4.378, 4.72, 13.518], [1.843, 3.041, 19.682], [5.809, 6.125, 16.236], [5.188, 8.05, 14.438], [1.886, 3.815, 17.449]]}, "run_times": ["melt and quench of 2 cells with the learned potential PET-MAD, 64 runs (174 atoms): 2,977 to 5,186 s each on 4 vCPUs (AMD EPYC, Intel Xeon).", "r²SCAN relaxation in VASP, 128 runs (174 atoms): 2,202 to 7,858 s each on 16 vCPUs (AMD EPYC, Intel Xeon).", "HSE06 single point in VASP, 4 runs (174 atoms): 1,638 to 2,605 s each on 16 vCPUs (AMD EPYC, Intel Xeon)."]}